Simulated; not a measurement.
{"material": "amorphous Hf₅₇Ta₂₂Nb₁₃Al₈ oxide", "family": "amorphous high-κ oxides", "design": {"base": "Hf", "second": "Ta", "second_percent": 22, "third": "Nb", "third_percent": 13, "fourth": "Al", "fourth_percent": 8, "nitrogen": 0}, "nominal_atomic_percent": {"Al": 2.55, "Hf": 18.18, "Nb": 4.15, "O": 68.1, "Ta": 7.02}, "method": "One cell of this glass, which learned potentials quenched from the melt and DFT then relaxed. One cell's values scatter about the glass's. Springs kept the hot anions from pairing. So fast a quench leaves more disorder than a real glass has, and the composition may really crystallise or unmix. VASP then calculated the cells in r²SCAN+rVV10 at one k-point, without spin. A cell counts as relaxed if no force is over 0.15 eV/Å. A learned potential proposes how the ions follow a strain or a field, and directions in which it slides are pinned. That can leave one cell's modulus a fifth too high. The moduli are Voigt's averages, an upper bound. Neighbours are counted within 1.32 times the cation's usual distance to its three nearest anions, and their means are over the cations. The mean bond length averages each kind of bond's median. The formation energy is from the elements' crystals and molecules, whose runs had their own cutoff and k-meshes, with no correction. The electrons' responses are plain r²SCAN's. The spectrum is of independent electrons on a finer mesh, with the empty bands raised by HSE06's shift. Tauc's line is fitted where α is 30,000 to 200,000 per cm, and no gap is given where it ends well below the cells' lowest transitions. The index is at 633 nm, from ε∞ in a finite field, with that spectrum's dispersion.", "check_against_measurements": {"summary": "Against measurements on dense films and bulk glasses of oxides and oxynitrides, this method's mean error, and its root-mean-square error in a change, were: density 1% low and 5% (45 cases); Young's modulus 18% low and 21% (29 cases); index 1% high and 3% (34 cases); dielectric constant κ 3% low and 37% (76 cases); Tauc gap 13% low and 23% (31 cases, and 1 with no value). Over amorphous materials of all sorts, they were 1% high and 2% for 50 bond lengths, and 1% high and 13% for 53 coordination numbers. No formation energy or thermal conductivity was compared.", "properties": {"density": {"bar": "met", "least_change_taken_as_resolved": "12%"}, "Young's modulus": {"bar": "missed, with an error in a change of 21% (23% among films), against a bar of 11% and 64% for predicting no change", "least_change_taken_as_resolved": "26%"}, "refractive index": {"bar": "missed, with an error in a change of 4.1% among films, against a bar of 3.5% and 19% for predicting no change", "least_change_taken_as_resolved": "7%"}, "dielectric constant κ": {"bar": "missed, with an error in a change of 37% (45% among films), against a bar of 15% and 90% for predicting no change", "least_change_taken_as_resolved": "57%"}, "Tauc gap": {"bar": "missed, with an error in a change of 23%, against a bar of 9% and 39% for predicting no change", "least_change_taken_as_resolved": "26%"}, "mean bond length": {"bar": "missed, with an error in a change of 2.7% among films, against a bar of 2% and 22% for predicting no change", "least_change_taken_as_resolved": "4%"}, "mean coordination number": {"bar": "missed, with an error in a change of 13% (15% among films), against a bar of 10% and 69% for predicting no change", "least_change_taken_as_resolved": "17%"}}}, "atoms_in_the_cell": {"Al": 2, "Hf": 18, "Nb": 5, "O": 69, "Ta": 7}, "density_g_per_cm3": 8.25, "youngs_modulus_gpa": 154.789, "mean_coordination": 6.312, "mean_bond_length_angstrom": 2.06, "formation_energy_ev_per_atom": -3.396, "static_dielectric_constant": 21.648, "refractive_index": 2.161, "tauc_gap_ev": 4.327, "bulk_modulus_gpa": 118.042, "shear_modulus_gpa": 60.396, "electronic_dielectric_constant": 4.493, "hse06_gap_between_levels_at_gamma_ev": 4.476, "failures": [], "structure_from_the_learned_potential": {"cubic_cell_side_angstrom": 10.761, "positions_angstrom": {"Al": [[1.397, 10.212, 9.183], [4.736, 9.394, 7.416]], "Hf": [[10.253, 6.182, 5.772], [7.62, 1.418, 1.112], [5.782, 10.233, 3.94], [9.774, 9.263, 0.687], [6.691, 8.561, 9.56], [7.377, 3.985, 7.065], [8.238, 7.463, 3.598], [4.675, 2.198, 2.872], [3.6, 7.898, 10.541], [4.107, 4.478, 8.03], [1.668, 2.262, 0.474], [8.73, 0.156, 8.818], [0.39, 6.204, 1.008], [6.448, 4.883, 10.32], [9.222, 6.524, 8.879], [7.985, 8.922, 6.396], [1.934, 7.446, 7.532], [3.302, 4.886, 0.537]], "Nb": [[10.251, 1.57, 2.928], [9.464, 3.552, 10.382], [4.159, 1.387, 5.96], [5.862, 1.523, 8.673], [2.354, 10.066, 2.33]], "O": [[6.223, 0.756, 2.379], [10.452, 10.191, 9.658], [3.489, 9.406, 1.057], [6.387, 8.483, 2.938], [1.437, 1.071, 2.198], [4.618, 10.156, 5.722], [8.158, 4.361, 9.084], [10.698, 7.178, 7.547], [10.58, 4.918, 9.099], [2.185, 1.2, 5.566], [0.937, 6.797, 2.817], [0.633, 4.522, 6.301], [1.426, 4.41, 1.122], [4.728, 8.958, 9.208], [2.216, 5.571, 8.075], [1.473, 7.071, 5.511], [0.245, 2.164, 7.172], [9.42, 10.588, 6.924], [6.193, 3.434, 3.065], [0.475, 2.875, 4.061], [2.125, 0.688, 10.157], [6.183, 8.213, 7.345], [6.797, 10.415, 8.259], [4.004, 5.359, 6.21], [5.329, 5.118, 1.242], [3.862, 0.318, 3.174], [9.228, 7.882, 1.993], [5.592, 1.428, 4.776], [3.648, 2.857, 4.516], [8.326, 3.254, 5.479], [10.572, 0.341, 4.432], [3.507, 6.645, 1.93], [7.549, 2.014, 7.945], [7.912, 9.861, 10.592], [6.102, 1.159, 10.451], [2.178, 8.614, 9.201], [2.076, 6.52, 10.705], [3.549, 2.885, 1.325], [4.399, 5.817, 9.75], [10.454, 2.522, 1.206], [5.577, 7.763, 0.586], [5.225, 2.799, 7.027], [1.337, 10.098, 7.354], [0.841, 9.327, 1.458], [8.727, 5.639, 6.98], [7.041, 5.944, 2.867], [7.556, 3.416, 0.602], [5.993, 5.482, 7.713], [2.677, 3.174, 7.039], [10.221, 7.465, 10.398], [2.496, 8.834, 3.728], [6.515, 4.927, 5.339], [4.364, 0.524, 7.834], [8.502, 8.472, 8.398], [9.514, 5.032, 0.745], [0.349, 2.656, 9.616], [8.825, 1.638, 10.164], [2.655, 3.65, 9.588], [9.415, 8.013, 5.222], [5.443, 3.422, 9.373], [4.547, 6.886, 4.161], [3.836, 7.878, 6.836], [9.231, 0.211, 1.878], [8.607, 2.509, 2.989], [6.94, 7.452, 5.254], [9.139, 5.593, 4.106], [7.441, 10.118, 4.947], [2.288, 4.946, 4.075], [7.385, 6.668, 9.876]], "Ta": [[1.14, 3.772, 8.217], [7.653, 4.163, 3.966], [1.877, 3.467, 5.117], [5.404, 6.62, 6.148], [2.465, 6.883, 3.878], [5.438, 6.858, 2.306], [0.398, 0.555, 6.254]]}}, "structure_relaxed_by_dft": {"cubic_cell_side_angstrom": 10.709, "positions_angstrom": {"Al": [[1.404, 10.184, 9.127], [4.735, 9.359, 7.38]], "Hf": [[10.219, 6.159, 5.727], [7.581, 1.37, 1.081], [5.778, 10.177, 3.898], [9.754, 9.224, 0.655], [6.642, 8.539, 9.536], [7.348, 3.955, 7.019], [8.233, 7.436, 3.539], [4.652, 2.206, 2.84], [3.568, 7.891, 10.525], [4.055, 4.481, 7.991], [1.641, 2.266, 0.479], [8.666, 0.159, 8.749], [0.322, 6.221, 1.032], [6.406, 4.865, 10.247], [9.169, 6.515, 8.814], [7.983, 8.857, 6.349], [1.914, 7.448, 7.504], [3.246, 4.891, 0.542]], "Nb": [[10.199, 1.535, 2.92], [9.404, 3.553, 10.36], [4.171, 1.368, 5.894], [5.79, 1.522, 8.632], [2.351, 10.019, 2.373]], "O": [[6.16, 0.743, 2.343], [10.408, 10.173, 9.599], [3.536, 9.387, 1.128], [6.421, 8.441, 2.891], [1.402, 1.072, 2.196], [4.627, 10.095, 5.679], [8.099, 4.328, 9.024], [10.631, 7.178, 7.495], [10.499, 4.898, 9.067], [2.181, 1.195, 5.528], [0.953, 6.749, 2.841], [0.617, 4.493, 6.284], [1.345, 4.403, 1.089], [4.689, 8.921, 9.161], [2.181, 5.567, 8.044], [1.473, 7.02, 5.506], [0.258, 2.122, 7.14], [9.377, 10.522, 6.865], [6.143, 3.444, 3.046], [0.414, 2.82, 4.102], [2.138, 0.706, 10.098], [6.173, 8.157, 7.305], [6.717, 10.364, 8.216], [3.969, 5.344, 6.171], [5.282, 5.093, 1.228], [3.82, 0.347, 3.24], [9.312, 7.748, 1.94], [5.627, 1.433, 4.744], [3.647, 2.842, 4.498], [8.326, 3.226, 5.458], [10.567, 0.246, 4.374], [3.496, 6.617, 1.952], [7.491, 1.984, 7.903], [7.873, 9.846, 10.562], [6.036, 1.13, 10.402], [2.155, 8.588, 9.196], [2.041, 6.536, 0.004], [3.485, 2.904, 1.34], [4.356, 5.817, 9.714], [10.365, 2.514, 1.215], [5.564, 7.737, 0.574], [5.195, 2.784, 6.986], [1.347, 9.998, 7.297], [0.874, 9.276, 1.428], [8.672, 5.646, 6.931], [7.048, 5.897, 2.824], [7.493, 3.381, 0.585], [5.959, 5.443, 7.702], [2.66, 3.159, 7.012], [10.183, 7.452, 10.303], [2.504, 8.774, 3.751], [6.494, 4.892, 5.312], [4.303, 0.515, 7.777], [8.461, 8.493, 8.369], [9.396, 5.04, 0.767], [0.322, 2.633, 9.575], [8.778, 1.631, 10.105], [2.621, 3.648, 9.549], [9.411, 7.985, 5.148], [5.37, 3.4, 9.341], [4.576, 6.863, 4.149], [3.826, 7.848, 6.801], [9.18, 0.171, 1.879], [8.534, 2.476, 2.97], [6.955, 7.39, 5.211], [9.12, 5.561, 4.066], [7.427, 10.06, 4.912], [2.277, 4.884, 4.057], [7.35, 6.651, 9.814]], "Ta": [[1.115, 3.751, 8.186], [7.65, 4.125, 3.927], [1.856, 3.414, 5.12], [5.407, 6.587, 6.12], [2.484, 6.814, 3.884], [5.436, 6.805, 2.283], [0.404, 0.512, 6.196]]}}, "run_times": ["melt and quench on the learned potential PET-MAD-S 1.6 (with VASP's single points, to correct its pressure), 6 runs (100 to 104 atoms): 5,969 to 7,683 s each on 4 vCPUs (AMD EPYC).", "r²SCAN+rVV10 relaxation in VASP, 6 runs (100 to 104 atoms): 350 to 3,023 s each on 16 vCPUs (AMD EPYC, Intel Xeon).", "r²SCAN response to a field in VASP, 4 runs (100 to 103 atoms): 1,113 to 2,575 s each on 16 vCPUs (AMD EPYC, Intel Xeon).", "r²SCAN+rVV10 force constants in VASP, 4 runs (100 to 103 atoms): 650 to 1,456 s each on 16 vCPUs (AMD EPYC).", "r²SCAN+rVV10 elastic constants in VASP, 6 runs (100 to 104 atoms): 898 to 2,102 s each on 16 vCPUs (AMD EPYC, Intel Xeon).", "HSE06 levels in VASP, 4 runs (100 to 103 atoms): 271 to 309 s each on 16 vCPUs (AMD EPYC).", "r²SCAN optical spectrum in VASP, 4 runs (100 to 103 atoms): 517 to 947 s each on 16 vCPUs (AMD EPYC, Intel Xeon)."]}